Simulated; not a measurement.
{"title": "A matched pair for the selective deposition of Co: CoCp(CO)₂, with no inhibitor, on TiN(100) and on SiO₂", "precursor": "CoCp(CO)₂ [dicarbonyl(cyclopentadienyl)cobalt]", "co-reactant": "H₂ [hydrogen]", "series": ["Selective deposition: CoCp(CO)₂ [dicarbonyl(cyclopentadienyl)cobalt], with no inhibitor, on two surfaces. The first is each member in turn, and the second is amorphous SiO₂ with 4.1 OH per nm²", "Selective deposition: each precursor, with no inhibitor, on two surfaces. The first is bare TiN(100), and the second is amorphous SiO₂ with 4.1 OH per nm²"], "method": "Plane-wave PAW DFT, on periodic slabs. Learned potentials quenched any glass and proposed the poses and paths, and r²SCAN+rVV10 refined the lowest, so it gives the structures, bond lengths and charges. The other functionals' energies are single points on those structures, with hybrids only where the slab has a gap. A lower pose or path may exist, and only a few sorts of first reaction were searched.", "known_errors": "Such calculations failed our test of whether they predict a measured selectivity. A kinetic rule, which we fixed beforehand, turned their energies into a call of growth on one surface, on the other, or with no selectivity. It was right for 22 of 50 published cases (44%), where always saying “no selectivity” is right for 25. Of the 25 selective cases it got 6 and had 3 backwards, and it called 9 of the other 25 selective. Where all the functionals agreed it was right for 19 of 38. On 24 further cases it got 11, as does that same guess. This tests the slabs, the energies and that rule together, and says nothing of any one energy's accuracy. The simpler comparisons of rates that are given here weren't tested themselves, and neither they nor the methods' agreement should be read as a forecast of whether or where a film grows. Each surface is one small, ideal patch, which is taken to stay as it is. A rate is that of the most reactive site that was found, however scarce, so a face with few such sites can seem as reactive as one with many. Steps, grain boundaries, dirt, later reactions, the precursor's decomposition in the gas and the growth of nuclei are left out, so a ratio of first steps' rates isn't a film's selectivity. This method's transition states missed our check against measurements: r²SCAN+rVV10 put 18 of 19, mostly of small molecules on silicon and metals, lower against the gas than experiments do, and was off by 0.38 eV on average (76% of their mean size, or 3.7 decades in a rate at 250 °C), and rev-vdW-DF2 by 0.30 eV (59%). A second check judged r²SCAN+rVV10's mean errors by pass marks that we fixed beforehand. Its measurements are mostly of small molecules, and its desorptions mostly of weakly bound ones, near 200 K. The 55 free-energy barriers to desorption from metals were 22% off, mostly too high, which passes, but is no better than guessing one value for all (rev-vdW-DF2 was 30% off, mostly too low, and misses). Without Au and Ag r²SCAN+rVV10's error is 32%, which would miss. The 31 on bare oxides and graphite were 18% off, which passes (rev-vdW-DF2 was 29% off, and misses). The 20 prefactors of desorption were 1.5 decades off, mostly too high, which only just passes, but is no better than guessing one value for all. The 16 free-energy barriers to a first reaction on metals were 26% off, mostly too low, which misses (rev-vdW-DF2 was 26% off, mostly too low, and misses). The 14 free-energy barriers to a layer's decomposition on metals were 51% off, mostly too high, which misses, and is no better than guessing one value for all (rev-vdW-DF2 was 50% off, and misses). The worst was four times too high, in a perfect layer that left its fragments no free site, and 3 more layers gave no value. The 10 chances that a precursor reacts at a collision were 4.2 decades off, too high in 8, which misses, and is no better than guessing one value for all (rev-vdW-DF2 was 4.0 decades off, too high in 8, and misses). About half of those references are our estimates from the dose that saturates a face, whereas the calculation is for its best site. The 12 chances that H₂ or CH₄ reacts at a collision with a metal were 1.6 decades off, too high in 12, which passes (rev-vdW-DF2 was 1.0 decades off, too high in 10, and passes). The 43 full layers' densities were 27% off, which misses. On metals the outcome was right for 42 of 43 molecules that react on heating, and 18 of 27 that leave whole, which misses. Another 5 of its slowest cases hadn't ended. No rate was checked for a precursor of Mo, Ru or Hf, on a native oxide, or for any precursor on a layer. The SiO₂ slab isn't in its lowest form. The values here count from the slab as it was prepared, unless they say otherwise.", "definitions": "Energies are electronic ones, in eV, with no zero-point term. A binding energy, a top and a reaction energy count from the surface and the molecule apart, and are negative where they lie lower. A reaction's top is its highest saddle, or what stands in for one, and its products may lie higher still. Its barrier is that top above the whole molecule's bound state, as it's given. No barrier was searched between that state and the gas or a path's start, so the desorption barrier is taken as the binding's size. A reaction's values are those of the site where its path was followed, and its product may lie lower at another. A table of the fastest reaction's rates takes each method's own fastest at each temperature. A star marks what is bound to the surface, and ·H a molecule or ligand that has taken up a hydrogen.", "rates": {"about": "Rates are by transition-state theory, from each named method's energies on r²SCAN+rVV10's structures, with a value for each temperature. The spread is the range of the methods' logarithms. rev-vdW-DF2 and optB88-vdW are close kin, so their agreement shows little. Gases are ideal, with their translation, rigid rotation, symmetry number and spin. Calculated vibrations are r²SCAN+rVV10's harmonic ones, of the whole molecule and of the surface's light atoms that it engages. A small imaginary one counts as real, and any under 50 cm⁻¹ is raised to that. Estimated vibrations come from a rule of ours, which turns a gas's rigid motions into soft vibrations and is fitted to calculated ones, so their prefactors are only typical ones. On 919 calculated states, most of them outside that fit, it misses the free energy's thermal part by 12% on average (about 13-fold in a rate at 280 °C), and by far more with bulky ligands, so it's shifted to match a like calculated state where there is one. Where H₂ meets a precursor's fragment, the estimate for a top or an added product is instead the median of the like calculated ones, which misses those by 7% on average. Every site is taken to cover 0.2 nm², to match the calculated one, to ignore its neighbours and to trap each molecule that strikes it while it's empty. Desorption follows from that by detailed balance. “At once” marks a constant over kT/h, about 10¹³ s⁻¹, where this theory fails and no spread is given. A reaction's rate is how fast an unreacted site is converted for good, if that were its only reaction. A product can fall back until its by-product leaves, or until a further step uses it up, which is assumed to take a second. Only the time that a site spends unreacted is counted, so a rate can exceed that step's. An H atom that splits off an arriving molecule on a metal is assumed not to return. The rate includes the wait for a molecule, so it can't exceed the collisions, and methods that all reach that limit may still differ on the barrier. Tunnelling, other conformers and a weakly bound molecule's free gliding are left out, so the spread isn't the whole error. These are single steps on an ideal face, and not rates of growth.", "celsius": [150, 250, 350], "pressures_Pa": {"co-reactant": 100}}, "surfaces": {"TiN(100)": {"is": "bare TiN(100)", "work_function_eV": {"r²SCAN+rVV10": 2.79}}, "SiO₂": {"is": "amorphous SiO₂ with 4.1 OH per nm²", "note": "This is one patch of 1.5 nm² of one glass, whose sites differ from each other and from other patches'. It has strained small rings, and hollows about 5 Å deep.", "slab's_band_edges_from_the_vacuum_eV": {"r²SCAN+rVV10": {"highest_filled": -8.15, "lowest_empty": -1.93}, "HSE06-D3(BJ)": {"highest_filled": -9.09, "lowest_empty": -1.75}}}}, "precursor_on_the_clean_surfaces": {"SiO₂": {"cell": "1.45 nm², 101 atoms before the gas, 1×1 k-points and 540 eV", "whole_molecule": {"held_by": "1 hydrogen bond between its O and the face's H", "shortest_distances_Å": {"its O to the face's H": 2.02}, "bader_charge_of_the_bound_molecule_e": 0.07, "binding_energy_eV": {"r²SCAN+rVV10": -0.98, "rev-vdW-DF2": -0.83, "optB88-vdW": -1.13, "HSE06-D3(BJ)": -0.95, "ωB97M-V": -1.0, "spread": "0.30 eV (31%)"}, "vibrations": "calculated", "desorption": {"log10_prefactor_per_second_at_250_C": 17.5, "log10_rate_constant_per_second": {"r²SCAN+rVV10": [7.2, 9.2, 10.5], "rev-vdW-DF2": [9.1, 10.7, 11.8], "optB88-vdW": [5.5, 7.8, 9.3], "HSE06-D3(BJ)": [7.6, 9.5, 10.8], "ωB97M-V": [7.0, 9.1, 10.4], "spread": [3.6, 2.9, 2.5]}}}, "fastest_reaction_by_r²SCAN+rVV10_at_250_C": {"equation": "O–H* + CoCp(CO)₂ → O–Co(CO)₂* + CpH", "doubts": ["Some of these results are doubtful; see the notes after them."], "sort": "exchange of its C₅H₅ with the face's O–H", "lengths_at_its_top_Å": {"O–H, parting": 3.62, "H–C, forming": 1.1, "Co–O, forming": 2.19}, "vibrations": "calculated", "log10_prefactor_per_second_at_250_C": 13.1, "notes_on_the_results": {"doubts": ["Another proposed path, which might be lower, came to nothing in DFT."]}}, "other_reactions": [{"equation": "CoCp(CO)₂ → Co(C₅H₅)(CO)* + CO"}]}}, "co_reactant_on_the_clean_surface": {"TiN(100)": {"cell": "1.16 nm², 104 atoms before the gas, 3×3 k-points and 510 eV", "whole_molecule": {"held_by": "no bond or hydrogen bond, going by distances", "shortest_distances_Å": {"its H to the face's Ti": 2.24}, "bader_charge_of_the_bound_molecule_e": -0.02, "binding_energy_eV": {"r²SCAN+rVV10": -0.18, "rev-vdW-DF2": -0.12, "optB88-vdW": -0.13, "spread": "0.06 eV (33%)"}, "vibrations": "calculated", "desorption": {"log10_rate_constant_per_second": {"r²SCAN+rVV10": ["at once", "at once", "at once"], "rev-vdW-DF2": ["at once", "at once", "at once"], "optB88-vdW": ["at once", "at once", "at once"]}}}, "fastest_reaction_by_r²SCAN+rVV10_at_250_C": {"equation": "H₂ → H* + H*, on the face's metal atoms", "doubts": ["Some of these results are doubtful; see the notes after them."], "sort": "scission of its H–H bond on the face's metal atoms", "lengths_at_its_top_Å": {"H–H, parting": 1.4}, "bader_charge_of_the_gas's_atoms_at_its_end_e": -1.01, "barrier_eV": {"r²SCAN+rVV10": 1.18, "rev-vdW-DF2": 1.27}, "top_eV": {"r²SCAN+rVV10": 1.01, "rev-vdW-DF2": 1.16, "optB88-vdW": 1.13, "spread": "0.15 eV (15%)"}, "reaction_energy_eV": {"r²SCAN+rVV10": 0.34, "rev-vdW-DF2": 0.64, "optB88-vdW": 0.52, "spread": "0.30 eV (88%)"}, "vibrations": "calculated", "log10_prefactor_per_second_at_250_C": 12.2, "notes_on_the_results": {"doubts": ["By r²SCAN+rVV10 at 250 °C its H could return within a second, so its rate holds only if that H is carried off."]}}, "log10_rate_of_the_fastest_reaction_per_site_per_second": {"r²SCAN+rVV10": [-7.3, -5.1, -3.6], "rev-vdW-DF2": [-9.1, -6.6, -4.8], "optB88-vdW": [-8.8, -6.3, -4.6], "spread": [1.8, 1.5, 1.2]}, "other_reactions": [{"equation": "H₂ → H* + H*, with one H going to the face's N", "r²SCAN+rVV10": {"top_eV": 0.68}, "notes_on_the_results": {"doubts": ["At 250 °C its product mostly falls back."]}}]}}, "co_reactant_on_what_the_precursor_leaves_at_250_C": {"SiO₂": {"the_fragment": "It's the product of O–H* + CoCp(CO)₂ → O–Co(CO)₂* + CpH. The fragment is taken as given. That first reaction has doubts of its own. An atom that is called the face's may be the fragment's.", "cell": "1.45 nm², 105 atoms before the gas, 1×1 k-points and 540 eV", "whole_molecule": {"held_by": "no bond or hydrogen bond, going by distances", "shortest_distances_Å": {"its H to the face's O": 2.82}, "bader_charge_of_the_bound_molecule_e": 0.0, "binding_energy_eV": {"r²SCAN+rVV10": -0.04, "rev-vdW-DF2": -0.03, "optB88-vdW": -0.05, "HSE06-D3(BJ)": -0.05, "ωB97M-V": -0.04, "spread": "0.02 eV"}, "vibrations": "calculated", "desorption": {"log10_prefactor_per_second_at_250_C": 11.8, "log10_rate_constant_per_second": {"r²SCAN+rVV10": [12.4, 12.3, 12.2], "rev-vdW-DF2": [12.5, 12.4, 12.3], "optB88-vdW": [12.3, 12.2, 12.1], "HSE06-D3(BJ)": [12.3, 12.2, 12.1], "ωB97M-V": [12.4, 12.3, 12.2], "spread": [0.2, 0.2, 0.2]}}}, "fastest_reaction_by_r²SCAN+rVV10_at_250_C": {"equation": "Co(CO)₂* + H₂ → Co(CO)(H₂)* + CO", "doubts": ["Some of these results are doubtful; see the notes after them."], "sort": "displacement of the fragment's CO", "the_same_with_the_product_settled_to_a_lower_form_which_the_rates_do_not_use_eV": {"r²SCAN+rVV10": 0.97, "rev-vdW-DF2": 1.66, "optB88-vdW": 1.59, "HSE06-D3(BJ)": 0.47, "ωB97M-V": 0.23, "spread": "1.43 eV (147%)"}, "vibrations": "calculated", "notes_on_the_results": {"doubts": ["Its energy rises all the way to its products, with no transition state.", "Another proposed path, which might be lower, came to nothing in DFT."]}}, "other_reactions": [{"equation": "Co(CO)₂* + H₂ → CoH(CO)₂* + H*, with that H on an atom that held the fragment", "r²SCAN+rVV10": {"top_eV": 0.74, "reaction_energy_eV": 0.19}, "notes_on_the_results": {"doubts": ["At 250 °C its product mostly falls back.", "A path with a saddle 0.14 eV lower was passed over, for its poorer product or its other stages."]}}]}}, "run_times": {"about": "Measured hours of all the calculations that this pair draws on, most of which other records share. A card is a GPU.", "programs": ["dft", "dft", "PET-MAD-S 1.6.0", "dft-python", "simple-dftd3 1.7"], "r²SCAN+rVV10": {"core_hours": 1156.8}, "rev-vdW-DF2": {"core_hours": 33.38}, "optB88-vdW": {"core_hours": 38.29}, "HSE06-D3(BJ)": {"core_hours": 52.11, "card_hours": 0.04}, "ωB97M-V": {"core_hours": 272.55, "card_hours": 0.1}, "searches, and other runs": {"core_hours": 281.74, "card_hours": 0.15}}}